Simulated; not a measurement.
{"molecule": "RhCp(C4H6)", "what": "The cross section and rate for the ionisation of (butadiene)(cyclopentadienyl)rhodium by electrons, with its polarisability, in the gas", "formula": "C9H11Rh", "ligands": {"Cp": "cyclopentadienyl", "C4H6": "butadiene"}, "about": "Each species is calculated as one molecule in vacuum, in its lowest form found. Molecules are chosen to fill series, and some have never been made.", "series": ["The ions of MCp(C4H6), in the gas", "The ions of Rh(C4H6)X, in the gas", "The ions of RhCpL (L neutral), in the gas"], "method": {"structure": "The lowest form found of the neutral, a singlet, from starts that the learned potential OrbMol-v2 proposed. It was relaxed in ωB97X-D3(BJ), in PySCF.", "cross_section": "The binary-encounter-Bethe (BEB) model of Kim and Rudd (Phys. Rev. A 50, 3954), a formula with no fitted constant, on the binding and kinetic energies of Hartree–Fock orbitals from PySCF 2.15.1. Those are in def2-TZVP. The level with the largest share (85%) of the orbital that ωB97X-D3(BJ)'s ion lacks is moved to ωB97M-V's vertical ionisation energy, as is any that lies above that, and the others keep Hartree–Fock's energies, which are often too deep. The rates depend strongly on those levels, so they're rougher than the peak. It's the total over all the ions that a collision gives, but leaves out excitation followed by autoionisation. Orbitals of like energies are listed together. Atoms beyond Ne have that basis uncontracted, and SBKJC core potentials, after Huo and Kim (Chem. Phys. Lett. 319, 576). Ionisation from those cores is left out.", "on_G₀W₀'s_levels": "The same sum, on ωB97X-D3(BJ)'s orbitals in that basis, with their binding energies from PySCF's G₀W₀ (density-fitted, by analytic continuation), and with no level moved. Each estimates a band of the photoelectron spectrum, without spin–orbit coupling, though beyond about 20 eV a real band often breaks up into satellites. Levels that DFT puts deeper than 40 eV only keep DFT's energies, and are marked so. A level's make-up is Löwdin's, in the free atoms' orbitals.", "dipole_and_polarisability": "ωB97M-V without its VV10 term, in PySCF, with all electrons in x2c-TZVPPall and diffuse functions. The polarisability is the electronic part alone, from the dipole in small static fields."}, "checks_against_measurements": ["On 1 measured peak cross section of a transition metal's compound, BEB on Hartree–Fock's levels is off by 0.30 Å² (2.0%), but that is too few to judge. BEB on G₀W₀'s levels is off by 9.7%.", "The rates, and the cross sections away from the peak, aren't checked.", "On 23 measured first photoelectron bands of transition metals' compounds (mostly closed shells), G₀W₀ is off by a mean of 0.25 eV (2.6%) and at most 0.7 eV, which passes the limit of 5% that was set beforehand. Their deeper levels aren't checked.", "On 16 measured polarisabilities (of hydrides, halides, three metallocenes and OsO4), ωB97M-V is off by a mean of 0.31 Å³ (3.6%), which passes the limit of 6% that was set beforehand, as do its trends. It had no case like this one, so this counts as unchecked."], "vertical_ionisation_energy_eV": {"ωB97M-V": 7.27, "PBE0-D3(BJ)": 7.18, "r²SCAN-D4": 7.11, "B2GP-PLYP-D3(BJ)": 7.28}, "Hartree–Fock_orbitals_[binding_eV,kinetic_eV,electrons]": [[7.5, 35.5, 2, "moved to the ionisation energy"], [8.7, 31.1, 2], [10.6, 65.3, 2], [10.9, 51.5, 4], [11.0, 58.6, 2], [11.5, 68.5, 2], [12.1, 31.6, 2], [14.0, 34.2, 2], [14.1, 30.6, 2], [14.5, 36.5, 4], [14.9, 29.1, 2], [15.0, 33.1, 2], [15.4, 34.1, 4], [16.5, 30.7, 2], [18.4, 27.7, 2], [19.6, 27.4, 2], [19.6, 34.4, 2], [20.3, 35.8, 4], [23.3, 35.8, 2], [26.3, 40.9, 6], [30.0, 39.9, 2], [32.1, 38.1, 2], [64.3, 64.9, 6], [101.8, 43.3, 2], [305.8, 435.9, 18]], "BEB_cross_section_Å²": {"8 eV": 0.189, "10 eV": 0.961, "12 eV": 2.17, "15 eV": 4.69, "20 eV": 9.86, "30 eV": 17.6, "50 eV": 24.2, "70 eV": 25.6, "100 eV": 25.1, "200 eV": 20.1, "500 eV": 11.9, "1000 eV": 7.22}, "its_peak": {"eV": 75, "Å²": 25.7}, "BEB_rate_coefficient_for_Maxwellian_electrons_m³_per_s": {"kT = 2 eV": {"value": 1.3e-15, "with_the_methods'_highest_and_lowest_ionisation_energies": [1.3e-15, 1.3e-15]}, "kT = 3 eV": {"value": 7.5e-15, "with_the_methods'_highest_and_lowest_ionisation_energies": [7.5e-15, 7.7e-15]}, "kT = 5 eV": {"value": 4e-14, "with_the_methods'_highest_and_lowest_ionisation_energies": [4e-14, 4e-14]}, "kT = 10 eV": {"value": 1.9e-13, "with_the_methods'_highest_and_lowest_ionisation_energies": [1.9e-13, 1.9e-13]}}, "on_G₀W₀'s_levels": {"G₀W₀_levels_[binding_eV,kinetic_eV,electrons,make-up]": [[7.2, 41.9, 2, "73% C 2p, 21% Rh 4d"], [8.2, 68.1, 2, "82% Rh 4d"], [8.4, 37.8, 2, "81% C 2p"], [8.8, 64.0, 4, "76% Rh 4d, 20% C 2p"], [10.1, 47.1, 2, "57% C 2p, 38% Rh 4d"], [10.5, 45.0, 2, "63% C 2p, 29% Rh 4d"], [11.3, 31.6, 2, "83% C 2p"], [12.9, 33.5, 4, "66% C 2p, 28% H 1s"], [13.1, 36.8, 4, "76% C 2p"], [13.7, 32.6, 6, "75% C 2p"], [14.0, 36.1, 2, "60% C 2p, 24% H 1s"], [14.9, 30.2, 2, "70% C 2p, 20% H 1s"], [16.6, 27.7, 2, "63% C 2p, 26% H 1s"], [17.5, 35.4, 2, "35% C 2p, 34% H 1s"], [17.6, 27.4, 2, "52% C 2p, 28% H 1s"], [18.0, 36.6, 4, "48% C 2p, 25% C 2s"], [20.4, 36.7, 2, "39% C 2s, 32% C 2p"], [22.5, 41.9, 6, "55% C 2s, 26% C 2p"], [25.4, 40.7, 2, "66% C 2s"], [26.9, 38.7, 2, "61% C 2s, 25% C 2p"], [56.1, 65.4, 4, "99% Rh 4p", "DFT's"], [57.1, 64.7, 2, "97% Rh 4p", "DFT's"], [89.8, 43.9, 2, "95% Rh 4s", "DFT's"], [279.9, 435.5, 18, "99% C 1s", "DFT's"]], "BEB_cross_section_Å²": {"8 eV": 0.176, "10 eV": 1.45, "12 eV": 3.35, "15 eV": 6.92, "20 eV": 13.3, "30 eV": 22.3, "50 eV": 29.3, "70 eV": 30.6, "100 eV": 29.5, "200 eV": 23.3, "500 eV": 13.7, "1000 eV": 8.28}, "its_peak": {"eV": 71, "Å²": 30.6}, "BEB_rate_coefficient_for_Maxwellian_electrons_m³_per_s": {"kT = 2 eV": 1.8e-15, "kT = 3 eV": 1.1e-14, "kT = 5 eV": 5.4e-14, "kT = 10 eV": 2.4e-13}, "agreement": "Its first level, at 7.25 eV, is within 1% of ωB97M-V's vertical ionisation energy without its spin–orbit shift. Its peak is 19% above that on Hartree–Fock's levels, and its rate at kT = 3 eV is 42% above theirs."}, "in_ωB97M-V": {"dipole_moment_D": 0.81, "mean_polarisability_Å³": 19.7}, "atoms_in_ωB97X-D3(BJ)_Å": "Rh 0.000 0.000 0.000; C -0.895 -0.022 2.088; C -0.848 -1.359 1.611; C 0.520 -1.674 1.324; C 1.333 -0.548 1.667; C 0.443 0.488 2.095; H -1.788 0.525 2.389; H -1.698 -2.027 1.477; H 0.885 -2.630 0.949; H 2.418 -0.491 1.616; H 0.740 1.486 2.418; C 0.356 1.809 -1.034; C -0.902 1.244 -1.417; C -0.872 -0.105 -1.896; C 0.412 -0.735 -1.939; H 0.327 2.745 -0.466; H 1.231 1.712 -1.685; H -1.859 1.730 -1.208; H -1.806 -0.650 -2.055; H 0.427 -1.820 -2.090; H 1.274 -0.215 -2.369", "run_times": ["ωB97X-D3(BJ) relaxations of a neutral species, with its vibrations, and its single points in four functionals and with spin–orbit coupling, and its ions at that structure, its Hartree–Fock orbitals and its dipole in small fields, in PySCF (21 atoms): 1,292 s on 16 vCPUs (AMD EPYC).", "ωB97X-D3(BJ) single points of a neutral and its cation, with the neutral's Hartree–Fock orbitals and G0W0 levels, in PySCF (21 atoms): 202 s on 16 vCPUs (AMD EPYC)."]}